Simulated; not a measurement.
{"formula": "PdTeI2", "space_group": "P-1", "property": "Seebeck coefficient against doping and temperature", "of": {"carriers": "holes"}, "method": {"name": "Boltzmann equation at a constant relaxation time, on r²SCAN's bands with spin–orbit coupling and without rVV10", "program": "The DFT code and BoltzTraP2 26.3.1", "known_error": "In our tests on 18 doped crystals with gaps under 1 eV in r²SCAN, it missed 76 measured coefficients by 24 μV/K in the median, and nine in ten by under 100. Our checks add no k-points between the lines that a note describes, so a value can occasionally be off by several times what they show, above all where many bands cross near an edge, as in a supercell."}, "notes": ["The undoped values hang on the gap, and the coefficient above all on the assumption that electrons and holes have the same relaxation time.", "Each mass is that of one parabolic band with as many holes and the same conductivity or Seebeck coefficient. Those are of the holes alone, and count the undoped crystal's own among them.", "The values without an axis are for grains of all orientations side by side. In so low a symmetry the axes are the conductivity's principal ones, which are found anew at each doping and temperature.", "While one sign of carrier conducts, the coefficient depends on how the relaxation time changes with energy, and not on its length. The second set of values has scattering in proportion to the density of states, which in doped crystals missed measurements by more, nearly always falling short, and sometimes had the wrong sign.", "Doping only moves the Fermi level in the static crystal's bands, which is crude at 10²¹ per cm³. Phonon drag and polarons are left out, and whether the crystal can be so doped or so heated isn't calculated."], "caution": "Some of these results are doubtful; see the notes after them.", "structure": {"cell": {"a": 4.151, "b": 7.009, "c": 9.319, "alpha": 68, "beta": 84.76, "gamma": 86.71}, "sites": [["Pd", "2i", 0.2443, 0.2552, 0.4865], ["Te", "2i", 0.309, 0.9912, 0.3498], ["I", "2i", 0.1869, 0.4607, 0.6883], ["I", "2i", 0.2764, 0.7934, 0.9214]], "relaxed_in": "r²SCAN+rVV10", "starting_structure": "a calculated one from the Materials Project"}, "values": {"net_doping_per_cm3": [1e+18, 1e+19, 1e+20, 1e+21], "seebeck_coefficient_microvolt_per_K": {"300 K": [175, 295, 132, 64], "600 K": [-72, 46, 221, 106], "900 K": [-69, -43, 154, 135]}, "seebeck_coefficient_with_scattering_by_density_of_states_microvolt_per_K": {"300 K": [46, 239, 78, 16], "600 K": [-131, -60, 123, 38], "900 K": [-105, -95, 24, 58]}, "seebeck_coefficient_by_axis_microvolt_per_K": {"best conducting": {"300 K": [226, 302, 141, 67], "600 K": [-54, 82, 233, 108], "900 K": [-47, -18, 184, 136]}, "second": {"300 K": [153, 282, 117, 62], "600 K": [-118, 2, 203, 105], "900 K": [-110, -88, 111, 135]}, "third": {"300 K": [81, 290, 126, 55], "600 K": [-61, 4, 200, 96], "900 K": [-77, -60, 107, 132]}}, "conductivity_over_relaxation_time_1e18_per_ohm_m_s": {"300 K": [0.056, 0.32, 3.0, 24], "600 K": [0.85, 0.84, 2.8, 23], "900 K": [2.9, 2.9, 3.5, 21]}, "conductivity_over_relaxation_time_by_axis_1e18_per_ohm_m_s": {"best conducting": {"300 K": [0.088, 0.53, 5.3, 48], "600 K": [1.4, 1.4, 5.2, 46], "900 K": [4.9, 4.8, 6.3, 42]}, "second": {"300 K": [0.045, 0.25, 2.1, 14], "600 K": [0.66, 0.62, 1.9, 14], "900 K": [2.2, 2.2, 2.4, 13]}, "third": {"300 K": [0.036, 0.17, 1.6, 10], "600 K": [0.53, 0.51, 1.4, 9.9], "900 K": [1.7, 1.6, 1.8, 9.2]}}, "undoped_seebeck_coefficient_microvolt_per_K": {"300 K": -141, "600 K": -84, "900 K": -72}, "undoped_seebeck_coefficient_with_scattering_by_density_of_states_microvolt_per_K": {"300 K": -219, "600 K": -137, "900 K": -106}, "undoped_seebeck_coefficient_by_axis_microvolt_per_K": {"best conducting": {"300 K": -146, "600 K": -68, "900 K": -50}, "second": {"300 K": -185, "600 K": -130, "900 K": -113}, "third": {"300 K": -77, "600 K": -68, "900 K": -78}}, "undoped_conductivity_over_relaxation_time_1e18_per_ohm_m_s": {"300 K": 0.054, "600 K": 0.86, "900 K": 2.9}, "undoped_conductivity_over_relaxation_time_by_axis_1e18_per_ohm_m_s": {"best conducting": {"300 K": 0.081, "600 K": 1.4, "900 K": 4.9}, "second": {"300 K": 0.044, "600 K": 0.67, "900 K": 2.3}, "third": {"300 K": 0.036, "600 K": 0.53, "900 K": 1.7}}, "undoped_carriers_of_each_sign_per_cm3": {"300 K": 5.8e+17, "600 K": 1.1e+19, "900 K": 4.2e+19}, "fermi_level_below_the_valence_band_top_eV": {"300 K": [-0.08, -0.02, 0.06, 0.24], "600 K": [-0.1, -0.08, 0.02, 0.22], "900 K": [-0.12, -0.11, -0.03, 0.2]}, "conductivity_mass_in_electron_masses": {"300 K": [0.89, 0.89, 0.94, 1.2], "600 K": [0.99, 0.99, 1.0, 1.2], "900 K": [1.1, 1.1, 1.1, 1.3]}, "seebeck_mass_in_electron_masses": {"300 K": [1.0, 1.0, 1.1, 2.2], "600 K": [1.3, 1.3, 1.4, 1.9], "900 K": [1.6, 1.6, 1.6, 1.8]}, "highest_power_factor_over_relaxation_time_1e10_W_per_m_K2_s": {"300 K": 10, "600 K": 26, "900 K": 39}, "doping_at_that_power_factor_per_cm3": {"300 K": 1e+21, "600 K": 9e+20, "900 K": 9e+20}, "seebeck_coefficient_at_that_power_factor_microvolt_per_K": {"300 K": 64, "600 K": 111, "900 K": 140}, "with_a_coefficient_of_at_least_100_microvolt_per_K": {"highest_power_factor_over_relaxation_time_1e10_W_per_m_K2_s": {"300 K": 5.8}, "doping_at_that_power_factor_per_cm3": {"300 K": 2e+20}, "seebeck_coefficient_at_that_power_factor_microvolt_per_K": {"300 K": 100}}, "gap_of_these_bands_eV": 0.18}, "ground_state": {"method": "r²SCAN+rVV10", "program": "dft", "energy_above_hull_meV_per_atom": 6, "magnetic_order": "none"}, "notes_on_the_results": {"notes": ["The undoped crystal's own electrons and holes change the coefficient by 10 μV/K or more up to 10¹⁸ per cm³ at 300 K, up to 10²⁰ at 600 K and up to 10²⁰ at 900 K, and the second set's often at heavier doping and lower temperature too. Those values, of which some even have their sign reversed, hang on the gap, and on giving electrons and holes the same relaxation time. r²SCAN usually makes a gap too narrow. HSE06 gives these bands a gap of 0.49 eV.", "The bands have a gap of 0.18 eV, against a gap of 0.24 eV without spin–orbit coupling.", "Within 0.3 eV of their top, the valence bands have maxima at Γ (one valley), at a point near k = (0.18, 0.15, 0.54) (2 valleys, 0.18 eV lower) and at a point near k = (0.05, −0.08, 0.04) (2 valleys, 0.26 eV lower). Here k is in the reciprocal axes of the conventional cell. Valleys with a barrier of under 15 meV between them count as one. Where two bands cross, the interpolation can make the crossing look like a valley.", "The sums count the calculated bands' states within 1.2 eV of the band edges, with BoltzTraP2's limit on the Fermi function's argument (fd._FD_XMAX) set to 60. For the second set, our script finds the mean squared velocity at each energy in bins of 0.005 meV, on up to eight randomly shifted k-meshes.", "BoltzTraP2 interpolated the bands from 4,068 k-points that symmetry leaves distinct, and misses further points near the edges by about 1 meV. The crystal's lattice planes lie up to 8.6 Å apart, so each k-point near a band edge was put on a line of 16 across the zone, at right angles to those planes. As a check, the sums were repeated with lines of half as many, and with a Fourier series that is smoother from one line to the next, and on a coarser mesh of the interpolated bands, each time with other random shifts. That changes the given tables of Seebeck coefficients and conductivities by 1% or less, with a coefficient's size taken as at least 86 μV/K and at most 500.", "The highest power factor is sought among the dopings of 10¹⁷ to 10²¹ per cm³ that give the coefficient the carriers' own sign, and leave the Fermi level within 0.5 eV of the gap. At 300 K it is still rising at one of those limits. At 300 K its coefficient is under 100 μV/K in size, so the carriers' own conduction of heat would leave a poor thermoelectric.", "The remaining notes are on the crystal's structure and ground state.", "In r²SCAN+rVV10, a gap as narrow as this crystal's is often half the real one, or less."]}, "run_times": {"this_property": ["r²SCAN single point (8 atoms, 48 k-points): 13 s on 4 vCPUs (AMD EPYC).", "r²SCAN single point (8 atoms, 160 k-points): 13 s on 16 vCPUs (AMD EPYC).", "r²SCAN single point with band energies, 2 runs (8 atoms, 96 k-points): 11 s (bands at 295 k-points) and 12 s (bands at 52 k-points) on 16 vCPUs (AMD EPYC).", "r²SCAN single point with band energies (8 atoms, 96 k-points, bands at 30 k-points): 29 s on 4 vCPUs (AMD EPYC).", "r²SCAN+SOC single point with band energies, 4 runs (8 atoms, 84 k-points): from 34 s (bands at 82 k-points) to 67 s (bands at 265 k-points) on 16 vCPUs (AMD EPYC), summing to 3.1 min.", "r²SCAN+SOC single point with band energies, 14 runs (8 atoms, 84 k-points): from 74 s to 5.4 min (both of those: bands at 247 k-points) on 16 vCPUs (Intel Xeon), summing to 37 min.", "BoltzTraP2, band interpolation and Boltzmann transport, 4 runs (8 atoms, 8 bands): from 33 s (2,036 irreducible k-points) to 2.4 min (4,068 irreducible k-points) on 4 vCPUs (AMD EPYC), summing to 6.3 min.", "BoltzTraP2, band interpolation and search for valleys (8 atoms, 8 bands, 617 irreducible k-points): 5 s on 4 vCPUs (AMD EPYC).", "Together these used 11 vCPU-hours."]}}